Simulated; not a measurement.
{"film": "silicon-rich hydrogenated amorphous silicon nitride (SiN:H) with 13% H", "guest": "Cr", "charge": "0", "method": "Plane-wave PAW DFT in our DFT code, at Γ, in fixed periodic cells with one added atom of the guest. Many starts were proposed by a learned potential, and r²SCAN found every structure here, with a cutoff of 330 eV, coarse grids and a held total spin. Energies are single points at those structures, with a free spin and the program's search for lower electronic states, in r²SCAN, r²SCAN+rVV10 and PBEsol at 570 eV, and in HSE06 and DD-PBE0 at 510 eV. (The cutoffs are smooth, and the program's warnings quote their upper ends, 10% higher.) Another method may prefer another site, spin or path than r²SCAN's. DD-PBE0 is PBE0 with 1/ε∞ of exact exchange, here 0.25. A full shell with a wide gap was tested for a magnetic state only in r²SCAN. There is no spin–orbit coupling, and no thermal or zero-point term. A cell's highest filled and lowest empty Kohn–Sham levels are given where they lie at the guest, shifted for its images, which can put them outside the gap.", "cells": "The film is modelled by 5 periodic cells, with no surface, which were chosen from 12 for a low energy and a wide gap. Each was built from chosen groups, with no dangling bond, by Wooten, Winer and Weaire's bond switching on our own rough springs, at a chosen 2.6 g/cm³, so its chemistry is assumed, and a deposited film has more defects. The learned potential PET-MAD-S 1.6 then relaxed each, with or without a brief anneal, and kept whichever of 50 or more local disturbances lowered it, and r²SCAN+rVV10 relaxed it to zero stress. This record uses 2 of them.", "check_against_measurements": "This film and charge haven't been checked. In the method's main check, which it missed, singly charged ions' barriers in SiO₂ and As₂Se₃ were about a quarter too low. Six looser comparisons were from 56% too low to 31% too high, and four disputed or doubtful measurements were missed by factors of 2 to 9.", "known_errors": "Cells' barriers scatter by a median 21% of their mean. A missed chain leaves a barrier too high, and a missed site too low. Searched twice as hard from another seed, 11 barriers under 2.8 eV moved by a mean of 7% (37% at worst). Higher ones are usually too high: 11 moved by a mean of 12% (39% at worst), mostly downwards. The RPA, at r²SCAN's structures, differed from 113 full shells' barriers by a mean of 4%, and VASP's r²SCAN from 14 barriers by 1%. In cells four times as large, 9 barriers at charge +1 moved by a mean of 1.4%, and 3 other saddles weren't found again. Real films have rarer and deeper traps, and other defects, than a few small cells do.", "film_alone": {"atoms_in_a_cell": {"Si": 52, "N": 56, "H": 16}, "density_g_per_cm3": 2.63, "r²SCAN_permittivity_at_Γ_as_a_median_of_three_cells": {"static": 7.06, "optical": 4.07}, "gap_at_Γ_eV": {"r²SCAN": 2.62, "r²SCAN+rVV10": 2.59, "PBEsol": 2.21, "HSE06": 3.29, "DD-PBE0": 4.03}, "flaws_summed_over_these_cells": {"Si with 3 bonds": 2}}, "definitions": "A cell's barrier is the highest top on the lowest chain of hops found that takes the guest from its lowest site to a site at least 10 Å away, and counts from the lowest site. The search, in r²SCAN, pulled the guest from the low sites in many directions, ran elastic bands between some of them, converged the saddles that mattered, and relaxed to both sides of each. The other methods were run only at the first site and r²SCAN's one or two highest tops, so they can miss their own highest. It's that atom's own barrier, with no field and no other defect. The charge is the whole cell's, and the barrier has no correction for its images. The film's strain energy is that of its atoms as they stand, with the guest taken away, over the untouched film. Its lasting change compares the last site with the first, each emptied and relaxed. Two of the film's atoms count as bonded up to 0.33 Å over their covalent radii's sum, unless both are Si, Ge, B or P and they share two or more N, O or C neighbours. A bond is listed as broken or made only if their distance also changes by over 0.5 Å, and a metal's contacts with metals, Si or Ge aren't listed.", "this_charge's_mean_energy_over_the_stablest_at_mid-gap_eV": {"r²SCAN": 0.0, "HSE06": 0.0}, "mean_barrier_eV": {"r²SCAN": 3.15, "r²SCAN+rVV10": 3.14, "PBEsol": 3.04, "HSE06": 3.07, "DD-PBE0": 3.09}, "methods_spread_percent_of_r²SCAN's": 3, "methods_agree_on_the_cells'_order": true, "rates": {"about": "log₁₀ of the rate a second of such a move, from each method's mean barrier, with an assumed prefactor of 10¹³ a second, no field, and the film and the charge unchanged. An error of 0.2 eV is 1.5 powers of ten at 400 °C.", "100 °C": {"r²SCAN": -29.5, "r²SCAN+rVV10": -29.4, "PBEsol": -28.1, "HSE06": -28.5, "DD-PBE0": -28.7, "r²SCAN's_slowest_and_fastest_cells": [-47.3, -11.7]}, "400 °C": {"r²SCAN": -10.6, "r²SCAN+rVV10": -10.5, "PBEsol": -9.8, "HSE06": -10.0, "DD-PBE0": -10.1, "r²SCAN's_slowest_and_fastest_cells": [-20.5, -0.7]}}, "by_cell": {"cell 1": {"search": "240 pulls and 17 bands met 85 sites and 22 converged saddles, in 10,319 force calls, of which the last 4,122 gained little or nothing.", "barrier_eV": {"r²SCAN": 1.83, "r²SCAN+rVV10": 1.81, "PBEsol": 1.9, "HSE06": 1.83, "DD-PBE0": 1.84, "r²SCAN in VASP 6.6.1": 1.83}, "r²SCAN": {"lowest_site": {"film's_bonds_changed": {"broken": {"Si–N": 1}}, "neighbours_Å": "N 1.95, N 2.25, N 2.30, Si 2.45", "cell's_moment_μB": 4.0, "guest's_Hirshfeld_moment_μB": 3.66, "highest_filled_level": {"over_the_film's_valence_edge_eV": 0.73, "share_on_the_guest": 0.56}, "film's_strain_energy_eV": 2.81, "atoms_within_3.6_Å_of_the_guest_xyz": "N -0.68 -1.14 -1.43; N 0.44 2.12 0.61; N 0.50 1.08 -1.97; Si -2.31 -0.05 0.80; Si -1.02 0.21 -2.41; H 1.15 -1.74 1.70; Si 0.42 2.55 -1.10; Si -1.13 2.40 1.46; N -1.88 0.98 2.16; Si -1.66 -2.49 -1.38; Si -2.17 -2.11 1.63; Si 1.92 0.60 -2.83; N -2.54 1.02 -2.20; H 2.08 -0.86 -2.72"}, "highest_top": {"distance_from_the_lowest_site_Å": 5.2, "film's_bonds_changed_since_then": {"made": {"Si–N": 1}}, "neighbours_Å": "N 2.20, N 2.23, N 2.31, N 2.66", "cell's_moment_μB": 4.0, "guest's_Hirshfeld_moment_μB": 4.22, "film's_strain_energy_eV": 1.1, "atoms_within_3.6_Å_of_the_guest_xyz": "N 0.30 2.13 0.43; N 0.57 -1.99 0.81; N -0.26 -1.32 -1.88; H 1.48 -1.58 1.01; H 0.70 0.30 2.30; Si -1.36 2.21 -0.27; N -2.26 1.14 0.82; Si 0.54 -2.49 -0.91; Si 0.57 1.77 2.13; N -1.19 1.75 -1.98; N -2.87 -1.23 -0.47; Si -2.00 -1.55 -2.03; Si 0.64 -0.31 -3.17; N 1.89 2.26 -1.78; Si 1.56 3.08 -0.33; Si 0.44 2.02 -2.84; Si -3.55 0.34 -0.13"}, "hops": [{"top_eV": 1.51, "neighbours_at_the_top_Å": "N 2.09, H 2.13, N 2.54, N 2.58, N 2.58, Si 2.82", "next_site_eV": 0.72, "neighbours_there_Å": "H 1.94, N 1.97, N 2.09, N 2.17, N 2.68", "guest_moves_Å": 3.6, "film's_largest_move_Å": 0.8, "lesser_sites_passed": 1}, {"top_eV": 1.83, "neighbours_at_the_top_Å": "N 2.20, N 2.23, N 2.31, N 2.66", "next_site_eV": 1.42, "neighbours_there_Å": "N 2.16, N 2.25, N 2.31, Si 2.44, N 2.53, Si 2.63", "guest_moves_Å": 3.6, "film's_largest_move_Å": 1.1, "lesser_sites_passed": 2}, {"top_eV": 1.63, "neighbours_at_the_top_Å": "N 2.20, N 2.47, Si 2.55, N 2.59, N 2.67", "next_site_eV": 1.41, "neighbours_there_Å": "N 2.17, N 2.35, N 2.57", "guest_moves_Å": 1.6, "film's_largest_move_Å": 0.5}, {"top_eV": 1.73, "neighbours_at_the_top_Å": "H 2.02, N 2.23", "next_site_eV": 1.31, "neighbours_there_Å": "H 1.94, N 2.20, N 2.24", "guest_moves_Å": 4.2, "film's_largest_move_Å": 0.3, "lesser_sites_passed": 1}], "film's_bonds_changed_at_the_end": {"made": {"Si–N": 1}}, "lasting_change_in_the_film_eV": 0.01}}, "cell 2": {"search": "10 paths that a learned potential proposed, 1044 pulls (407 of them drawing together atoms of the film that had lost a bond) and 24 bands met 415 sites and 91 converged saddles, in 45,352 force calls, of which the last 14,741 gained little or nothing.", "barrier_eV": {"r²SCAN": 4.47, "r²SCAN+rVV10": 4.47, "PBEsol": 4.17, "HSE06": 4.31, "DD-PBE0": 4.34}, "r²SCAN": {"lowest_site": {"film's_bonds_changed": {"broken": {"Si–N": 1}}, "neighbours_Å": "H 1.73, H 1.74, N 2.12, Si 2.18, Si 2.28, Si 2.53", "cell's_moment_μB": 0, "highest_filled_level": {"over_the_film's_valence_edge_eV": 0.57, "share_on_the_guest": 0.49}, "lowest_empty_level": {"over_the_film's_valence_edge_eV": 2.31, "share_on_the_guest": 0.21}, "film's_strain_energy_eV": 2.61, "atoms_within_3.6_Å_of_the_guest_xyz": "H -0.92 0.27 -1.45; H -0.74 1.55 0.26; N 1.56 0.98 -1.04; Si -0.53 -1.29 1.68; Si -1.85 -0.89 -0.80; Si -0.12 1.37 1.73; Si 1.62 -1.47 0.66; Si 0.44 -2.08 -1.38; Si 2.14 2.11 0.08; Si 1.45 0.47 -2.66; N 0.60 -2.59 1.58; N 1.29 2.32 1.66; N -1.35 -2.43 -1.45; N 0.94 -1.23 -2.81"}, "highest_top": {"distance_from_the_lowest_site_Å": 8.7, "film's_bonds_changed_since_then": {"broken": {"Si–N": 1, "Si–H": 1}, "made": {"Si–N": 1, "Si–Si": 1, "Si–H": 1}}, "neighbours_Å": "H 1.56, H 1.59, H 1.61, N 1.95, N 2.12", "cell's_moment_μB": 0.0, "guest's_Hirshfeld_moment_μB": 0.01, "highest_filled_level": {"over_the_film's_valence_edge_eV": 0.49, "share_on_the_guest": 0.43}, "lowest_empty_level": {"over_the_film's_valence_edge_eV": 1.73, "share_on_the_guest": 0.54}, "film's_strain_energy_eV": 6.76, "atoms_within_3.6_Å_of_the_guest_xyz": "H 0.53 -1.15 -0.90; H 1.55 0.25 0.23; H 0.58 1.15 -0.96; N 0.23 -0.77 1.78; N -1.30 0.44 -1.62; Si 0.31 -0.12 -2.24; Si 1.11 2.08 0.28; H -1.26 1.46 -1.73; Si 1.88 -1.79 0.42; N -2.48 1.21 0.53; Si -1.39 -1.53 1.99; Si 1.01 0.47 2.70; N -1.40 -2.55 0.55; Si -2.86 0.29 -0.92; N 1.23 2.04 2.00; N 2.22 0.15 -2.26; N -0.35 3.17 0.11; Si -2.91 0.18 1.87; N 1.10 -3.29 -0.17; Si -1.92 2.83 0.87"}, "hops": [{"top_eV": 2.36, "neighbours_at_the_top_Å": "N 2.08, N 2.19, Si 2.23, Si 2.30, Si 2.38, Si 2.39", "next_site_eV": 2.19, "neighbours_there_Å": "H 1.79, N 2.09, Si 2.27, Si 2.32, Si 2.34, N 2.48", "guest_moves_Å": 2.7, "film's_largest_move_Å": 0.5, "lesser_sites_passed": 1}, {"top_eV": 2.58, "top_is": "the highest point of a pull or a band, as no saddle converged", "neighbours_at_the_top_Å": "H 1.74, H 1.93, N 1.94, H 2.01, N 2.11", "next_site_eV": 2.35, "neighbours_there_Å": "H 1.61, H 1.66, N 2.12, N 2.19, N 2.48", "guest_moves_Å": 2.2, "film's_largest_move_Å": 1.2, "lesser_sites_passed": 1}, {"top_eV": 4.47, "neighbours_at_the_top_Å": "H 1.56, H 1.59, H 1.61, N 1.95, N 2.12", "next_site_eV": 2.2, "neighbours_there_Å": "H 1.60, H 1.60, H 1.60, N 1.96, Si 2.23, Si 2.27, N 2.43, N 2.66", "guest_moves_Å": 4.7, "film's_largest_move_Å": 3.9, "lesser_sites_passed": 9}, {"top_eV": 3.51, "neighbours_at_the_top_Å": "H 1.64, H 1.66, H 1.69, N 1.90, Si 2.16, Si 2.27, N 2.36", "next_site_eV": 2.03, "neighbours_there_Å": "H 1.60, H 1.60, H 1.62, N 1.96, Si 2.23, Si 2.29, N 2.40", "guest_moves_Å": 0.1, "film's_largest_move_Å": 2.1, "lesser_sites_passed": 1}, {"top_eV": 3.41, "neighbours_at_the_top_Å": "H 1.58, H 1.61, N 1.94, Si 2.23, Si 2.25, Si 2.27, N 2.47, N 2.57", "next_site_eV": 2.05, "neighbours_there_Å": "H 1.59, H 1.61, N 2.08, Si 2.22, Si 2.23, N 2.43, N 2.49", "guest_moves_Å": 0.2, "film's_largest_move_Å": 2.9, "lesser_sites_passed": 1}, {"top_eV": 3.55, "neighbours_at_the_top_Å": "H 1.54, H 1.57, Si 2.12, N 2.26, N 2.27, Si 2.97", "next_site_eV": 2.97, "neighbours_there_Å": "H 1.54, H 1.55, N 2.03, Si 2.16, N 2.31", "guest_moves_Å": 1.6, "film's_largest_move_Å": 2.5, "lesser_sites_passed": 1}], "film's_bonds_changed_at_the_end": {"broken": {"Si–N": 1, "Si–H": 2}, "made": {"Si–N": 1, "Si–Si": 1}}, "lasting_change_in_the_film_eV": 1.95}}}, "doubts": ["Some of these results are doubtful; see the notes after them."], "notes_on_the_results": {"doubts": ["At the highest top in cell 1, in r²SCAN, r²SCAN+rVV10, PBEsol, HSE06 and DD-PBE0, an electron lies in the film, away from the guest.", "In cell 2 the guest leaves the film damaged, so a lower way probably exists, which may be a collective one."]}, "run_times": ["further relaxations at one charge, in r²SCAN at the searches' cutoff, in our DFT code, 2 runs (125 atoms): 134 to 161 s each on one H100.", "a stretch of the search for hops, in r²SCAN at the searches' cutoff, in our DFT code, 4 runs (125 atoms): 384 to 2,825 s each on one H100.", "bands that could complete a lower chain, in r²SCAN at the searches' cutoff, in our DFT code, 2 runs (125 atoms): 119 to 137 s each on one H100.", "single points in r²SCAN, with the search for lower states, in our DFT code, 8 runs (124 to 125 atoms): 88 to 1,480 s each on 8 vCPUs (AMD EPYC 9755).", "single points in r²SCAN, then r²SCAN+rVV10, then PBEsol, with the search for lower states, in our DFT code, 5 runs (125 atoms): 167 to 1,185 s each on 8 vCPUs (AMD EPYC 9755).", "single points in HSE06, then DD-PBE0, with the search for lower states, in our DFT code, 5 runs (125 atoms): 25 to 79 s each on one H100.", "relaxations of the film with the guest taken out, in r²SCAN at the searches' cutoff, in our DFT code, 2 runs (124 atoms): 198 to 303 s each on 4 vCPUs (AMD EPYC 9755).", "searches for saddles and their ends with a learned potential, and not DFT, 2 runs (125 atoms): 531 to 532 s each on one shared H100.", "saddles from proposed paths, in r²SCAN at the searches' cutoff, in our DFT code (125 atoms): 496 s on one H100."]}